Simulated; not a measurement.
{"formula": "C15H16F3NO4", "space_group": "P-1", "property": "spin–orbit splittings at the band edges", "method": {"name": "r²SCAN with spin–orbit coupling", "program": "dft", "known_error": "In our tests on 11 semiconductors with no atom heavier than tellurium, r²SCAN's split-off energies were typically 5% under the measured ones (in Carrier and Wei, arXiv:cond-mat/0403409), while its gaps are usually too narrow, and its spin splittings have had only one test against measurement (Sakano et al., arXiv:1205.3005)."}, "notes": ["The bands, and so the gap, were made self-consistent with spin–orbit coupling, with no atom moved.", "The crystal has an inversion, which with time reversal keeps every level twofold, so no band's spins are split.", "Coordinates of k are in the reciprocal axes of the conventional cell.", "The remaining notes are on the crystal's structure and ground state.", "In a crystal of molecules, the gap in r²SCAN+rVV10 was typically 35 to 45% narrower than by G₀W₀ in our tests."], "structure": {"cell": {"a": 7.454, "b": 10.017, "c": 10.353, "alpha": 94.14, "beta": 109.81, "gamma": 98.08}, "sites": [["C", "2i", 0.0664, 0.1724, 0.0616], ["C", "2i", 0.1181, 0.3248, 0.0756], ["C", "2i", 0.1081, 0.8711, 0.4448], ["C", "2i", 0.136, 0.9696, 0.3625], ["C", "2i", 0.2068, 0.8965, 0.5866], ["C", "2i", 0.2329, 0.4845, 0.498], ["C", "2i", 0.2483, 0.4901, 0.7323], ["C", "2i", 0.253, 0.5067, 0.257], ["C", "2i", 0.2629, 0.091, 0.4196], ["C", "2i", 0.3028, 0.5588, 0.4021], ["C", "2i", 0.3361, 0.0175, 0.6457], ["C", "2i", 0.3035, 0.5989, 0.8538], ["C", "2i", 0.368, 0.1155, 0.5614], ["C", "2i", 0.4304, 0.0454, 0.7996], ["C", "2i", 0.4251, 0.6823, 0.4532], ["H", "2i", -0.0044, 0.3705, 0.0175], ["H", "2i", -0.0123, 0.8683, 0.0476], ["H", "2i", 0.0065, 0.777, 0.4021], ["H", "2i", 0.0474, 0.8583, 0.8969], ["H", "2i", 0.054, 0.9539, 0.2524], ["H", "2i", 0.0922, 0.4548, 0.688], ["H", "2i", 0.1925, 0.1273, 0.1139], ["H", "2i", 0.1804, 0.8215, 0.6512], ["H", "2i", 0.2383, 0.3567, 0.0408], ["H", "2i", 0.2213, 0.6808, 0.8255], ["H", "2i", 0.273, 0.1695, 0.3547], ["H", "2i", 0.3197, 0.4026, 0.7599], ["H", "2i", 0.2739, 0.5575, 0.9405], ["H", "2i", 0.4451, 0.7336, 0.2765], ["H", "2i", 0.4663, 0.7168, 0.5622], ["H", "2i", 0.4576, 0.6416, 0.8889], ["O", "2i", 0.1176, 0.3785, 0.4676], ["O", "2i", 0.1748, 0.3751, 0.2213], ["O", "2i", 0.2845, 0.5781, 0.1722], ["O", "2i", 0.3119, 0.5495, 0.6288], ["N", "2i", 0.501, 0.236, 0.6193], ["F", "2i", 0.3905, 0.9392, 0.863], ["F", "2i", 0.3708, 0.1524, 0.8525], ["F", "2i", 0.3742, 0.9211, 0.1573]], "relaxed_in": "r²SCAN+rVV10", "starting_structure": "a measured one from the Crystallography Open Database"}, "values": {"r²SCAN_gap_without_the_coupling_eV": 2.73, "r²SCAN_gap_with_the_coupling_eV": 2.73, "valence_top_at": "zone-boundary point k = (0.5, 0, 0)", "conduction_bottom_at": "zone-boundary point k = (0.5, 0, −0.5)", "valence_spin_splitting_meV": 0, "valence_spin_splitting_coefficient_α_eV_Å": 0, "conduction_spin_splitting_meV": 0, "conduction_spin_splitting_coefficient_α_eV_Å": 0}, "ground_state": {"method": "r²SCAN+rVV10", "program": "dft", "energy_above_hull_meV_per_atom": 239, "magnetic_order": "none"}, "notes_on_the_results": {"notes": ["Without the coupling, neither edge is a threefold level that lies clear of the other bands, so no split-off energy is given.", "The remaining notes are on the crystal's structure and ground state.", "Its volume ends 7% smaller than in the measured structure from which it began. The calculation leaves out thermal and zero-point expansion."]}, "run_times": {"this_property": ["r²SCAN single point, 2 runs (78 atoms): 12 s (12 k-points) and 16 s (60 k-points) on 16 vCPUs.", "r²SCAN single point with band energies, 3 runs (78 atoms, 12 k-points): from 15 s (bands at 59 k-points) to 75 s (bands at 78 k-points) on 16 vCPUs, summing to 2.3 min.", "r²SCAN+SOC single point with band energies (78 atoms, 12 k-points, with a search for the band edges over many further k-points): 26 s on 16 vCPUs (AMD EPYC).", "Together these used 51 vCPU-minutes."]}}